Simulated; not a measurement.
{"title": "Selective deposition: binding and first reactions of PH₃ [phosphine] on dried amorphous SiO₂, with strained, exposed Si and 1.4 free OH per nm²", "notation": "A star marks what is bound to the surface.", "series": [{"series": "Selective deposition: PH₃ [phosphine] on each surface", "what_changes": "the surface"}, {"series": "Selective deposition: each precursor on dried amorphous SiO₂, with strained, exposed Si and 1.4 free OH per nm²", "what_changes": "the precursor"}], "method": {"slab": "The slab was cut from a glass that the learned potential PET-MAD-S 1.6 quenched from the melt, and that r²SCAN+rVV10 relaxed to zero stress. Its lower part is held, and the cut bonds there are capped with H or OH. That potential chose which silanols to condense, and annealed the top, and r²SCAN+rVV10 then chose among several forms. For this record DFT relaxed all but the 34 held atoms of the slab's 95 (Si₂₉H₈O₅₈), in a periodic cell of 12.05 by 12.04 Å at 91° (1.45 nm²) that is 27.5 Å high.", "dft": "Plane-wave PAW DFT, with a cutoff of 540 eV (around which the plane waves fade out), the Γ point alone, Gaussian smearing of 0.01 eV and a dipole correction. Each gas is one molecule in a box, at the same cutoff. Structures were converged on r²SCAN+rVV10's own forces, to 0.03 eV/Å unless a doubt says otherwise, by our optimiser, in which a learned potential only chooses the next point. Each energy is then a single point with a search for lower electronic states, magnetic ones included. The values in HSE06-D3(BJ), optB88-vdW, rev-vdW-DF2 and ωB97M-V are such single points on r²SCAN+rVV10's structures, and not those methods' own minima or saddles.", "search_for_poses": "Poses of the whole molecule were proposed by the learned potential PET-MAD-S 1.6.0 and another learned potential, from 208 starts and by brief heating. DFT relaxed 7 of the lowest. The bound state is the lowest that stayed whole, of those and of the reactions' own starts, and a lower one may exist.", "search_for_reactions": "The sorts of reaction were chosen by rule, from the molecule's groups and the face's sites. Each was searched with the potential PET-MAD (PET-MAD-S 1.6, learned from r²SCAN without spin), with D3(BJ) added, from many docked starts at a few sites of each kind and from the lowest poses, by climbing from half-made bonds and by driving them. A second search with a learned potential proposed further paths. DFT followed the likeliest paths of the likeliest sorts, going by their tops and by how firmly their products are held. A product is its own path's, and a lower one may lie at another site. A saddle has a negative curvature in DFT, and was followed down on both sides. No barrier was searched for between the gas, the bound state and a path's own start, unless its outcome or doubts say so. A lower path, or another reaction altogether, may exist.", "warnings": "The optimiser's points go through the program's interface for dynamics, which can warn of a trajectory's energy whenever the search jumps to an unrelated structure. A real change of electronic state at a given structure shows against its single point, and is then listed as a doubt.", "states": "All of these are r²SCAN+rVV10's, unless a key names another method. An atom's number is its place in the cell, and a bonded neighbour is any atom within about 1.3 times the sum of the covalent radii, which at a saddle can be a mere contact. Energies count from the surface before the step, with any arriving gas far away. An imaginary wavenumber is from DFT's curvature along a direction that the optimiser's model gave, so its size is a lower limit. A slab's gap and edges are those of the whole thin slab at its k-points, surface states and underside included, so they aren't the material's own. Where a molecule has no bound empty level, its LUMO is a state of its box. The dipole is the whole cell's, and is positive where its positive end is on top. Lists of vibrations hold the other atoms still, and so can give a smaller imaginary one. Positions are those of the molecule and the atoms that hold it, with the vacuum along +z."}, "known_errors": ["This method's transition states missed our check against measurements: r²SCAN+rVV10 put 18 of 19, mostly of small molecules on silicon and metals, lower against the gas than experiments do, and was off by 0.38 eV on average (76% of their mean size, or 3.7 decades in a rate at 250 °C), and rev-vdW-DF2 by 0.30 eV (59%). A second check judged r²SCAN+rVV10's mean errors by pass marks that we fixed beforehand. Its measurements are mostly of small molecules, and its desorptions mostly of weakly bound ones, near 200 K. The 55 free-energy barriers to desorption from metals were 22% off, mostly too high, which passes, but is no better than guessing one value for all (rev-vdW-DF2 was 30% off, mostly too low, and misses). Without Au and Ag r²SCAN+rVV10's error is 32%, which would miss. The 31 on bare oxides and graphite were 18% off, which passes (rev-vdW-DF2 was 29% off, and misses). The 20 prefactors of desorption were 1.5 decades off, mostly too high, which only just passes, but is no better than guessing one value for all. The 16 free-energy barriers to a first reaction on metals were 26% off, mostly too low, which misses (rev-vdW-DF2 was 26% off, mostly too low, and misses). The 14 free-energy barriers to a layer's decomposition on metals were 51% off, mostly too high, which misses, and is no better than guessing one value for all (rev-vdW-DF2 was 50% off, and misses). The worst was four times too high, in a perfect layer that left its fragments no free site, and 3 more layers gave no value. The 10 chances that a precursor reacts at a collision were 4.2 decades off, too high in 8, which misses, and is no better than guessing one value for all (rev-vdW-DF2 was 4.0 decades off, too high in 8, and misses). About half of those references are our estimates from the dose that saturates a face, whereas the calculation is for its best site. The 12 chances that H₂ or CH₄ reacts at a collision with a metal were 1.6 decades off, too high in 12, which passes (rev-vdW-DF2 was 1.0 decades off, too high in 10, and passes). The 43 full layers' densities were 27% off, which misses. On metals the outcome was right for 42 of 43 molecules that react on heating, and 18 of 27 that leave whole, which misses. Another 5 of its slowest cases hadn't ended. No rate was checked for a precursor of Mo, Ru or Hf, on a native oxide, or for any precursor on a layer.", "In r²SCAN+rVV10, 39 bound states moved by 0.02 eV on average (1% of the binding), and by 0.2 eV at most. The tops of 34 fastest reactions moved by 0.11 eV (11% of the barrier): four were lower by 0.1 to 0.5 eV, and three were higher, the worst by 0.8 and 1.2 eV. Once a slower reaction's top fell by 0.5 eV, which made it the fastest. Both searches share their potentials and their rules for sites, so they can miss the same path.", "Outside the rates, energies are electronic ones, extrapolated to no smearing, with no zero-point, thermal or entropy terms and no spin–orbit coupling. They hold for this slab and coverage, and the slab's size wasn't varied for this case.", "The face is one ideal slab, without steps, defects or impurities other than any that its description names, and it carries one such molecule in each cell.", "These are calculated steps on ideal slabs, and no forecast of whether or where a film grows, even where the methods agree. A rule that we built on such steps called 22 of 50 published cases of selective deposition rightly (44%), where always saying “no selectivity” gets 25.", "The dried SiO₂ slab isn't in its lowest form. The values here count from the slab as it was prepared, unless they say otherwise."], "doubts": ["This is one patch of 1.5 nm² of one glass, whose sites differ from each other and from other patches'. It has strained small rings, and hollows about 5 Å deep. Its two silanols are a vicinal pair, with no hydrogen bond. One top Si is strongly flattened, and may be unusually reactive."], "binding": {"value": {"quantity": "adsorption energy, which is negative where it binds. With its sign turned it's the barrier to desorption, if none lies in the way of adsorption", "eV": {"HSE06-D3(BJ)": -0.72, "optB88-vdW": -0.68, "rev-vdW-DF2": -0.61, "ωB97M-V": -0.55}}, "relaxed_poses_above_the_lowest_in_r²SCAN+rVV10_eV": "0.00, 0.00, 0.00, 0.01, 0.24, 0.32, 0.32. These are the relaxations' own energies, before any search for a lower magnetic state.", "held_by": "1 bond between its P and the face's Si", "shortest_distances_Å": {"its P to the face's Si": 2.35}, "states": {"the surface alone": {"bonded_neighbours_Å": {"O66": "Si71 1.66, Si57 1.67", "Si71": "O65 1.65, O66 1.66, O78 1.67, O90 1.69"}, "bader_charges_e": {"O66": -1.66, "Si71": 3.31}, "gap_eV": {"r²SCAN+rVV10": 5.8, "HSE06-D3(BJ)": 6.91}, "band_edges_from_the_vacuum_eV": {"r²SCAN+rVV10": {"highest_filled": -8.0, "lowest_empty": -2.2}, "HSE06-D3(BJ)": {"highest_filled": -8.93, "lowest_empty": -2.02}}, "dipole_e_Å": -0.41}, "the free molecule": {"bonded_neighbours_Å": {"P96": "H97 1.42, H99 1.42, H98 1.42"}, "bader_charges_e": {"P96": 1.52}, "homo_lumo_gap_eV": {"r²SCAN+rVV10": 6.77, "HSE06-D3(BJ)": 6.92}}, "the bound molecule": {"bonded_neighbours_Å": {"O66": "Si57 1.64, Si71 1.76", "Si71": "O65 1.68, O78 1.72, O90 1.73, O66 1.76, P96 2.35", "P96": "H97 1.40, H98 1.40, H99 1.41, Si71 2.35"}, "bader_charges_e": {"O66": -1.65, "Si71": 3.26, "P96": 1.57, "sum over the atoms from the gas": 0.1}, "gap_eV": {"r²SCAN+rVV10": 5.42, "HSE06-D3(BJ)": 6.39}, "dipole_e_Å": 0.32}}, "vibrations": {"method": "r²SCAN+rVV10, harmonic, with imaginary wavenumbers written as negative", "moving_atoms": "H3PSi", "zero_point_energy_less_the_reactants_eV": 0.09, "wavenumbers_per_cm": [2504, 2493, 2466, 1110, 1100, 982, 611, 572, 500, 454, 422, 216, 136, 78, 51]}, "positions_Å": "Si57 11.54 -1.37 12.90; O65 10.38 1.45 13.41; O66 10.39 -0.91 13.96; Si71 9.39 0.48 14.36; O78 8.70 1.92 14.98; O90 7.89 -0.37 14.49; P96 10.46 0.17 16.44; H97 10.43 -1.15 16.91; H98 11.85 0.39 16.35; H99 10.13 0.91 17.59"}, "reactions": [{"sort": "loss of a proton from its P–H to the face's O", "equation": "PH₃ → PH₂* + H*, with the H going to the face's O, opening one of the face's Si–O bonds", "reacting_bonds": {"where_the_path's_search_began": "with the molecule's H brought to an O atom bonded to two Si, and its P to a Si atom bonded to four O, across the bond between those", "bonds_to_form": ["H98–O66", "P96–Si71"], "bonds_to_break": ["P96–H98", "O66–Si71"]}, "outcome": "One saddle was found on the path. At the path's start the molecule had already made a five-fold adduct with the face. Driven back in DFT, that met no clear barrier.", "values": [{"quantity": "barrier, from the bound molecule to the highest saddle", "eV": {"r²SCAN+rVV10": 0.98, "HSE06-D3(BJ)": 1.0, "optB88-vdW": 0.93, "rev-vdW-DF2": 0.93, "ωB97M-V": 1.13}, "agreement": "The slab's 5 methods with dispersion span 0.20 eV, or 20% of r²SCAN+rVV10's value."}, {"quantity": "energy of the highest saddle, from the reactants apart", "eV": {"r²SCAN+rVV10": 0.33, "HSE06-D3(BJ)": 0.28, "optB88-vdW": 0.25, "rev-vdW-DF2": 0.32, "ωB97M-V": 0.57}, "agreement": "The slab's 5 methods with dispersion agree on the sign, and span 0.32 eV, or 97% of r²SCAN+rVV10's value."}, {"quantity": "reaction energy with all the products on the surface, from the reactants apart", "eV": {"r²SCAN+rVV10": -1.18, "HSE06-D3(BJ)": -1.31, "optB88-vdW": -1.17, "rev-vdW-DF2": -1.1, "ωB97M-V": -1.14}, "agreement": "The slab's 5 methods with dispersion agree on the sign, and span 0.21 eV, or 18% of r²SCAN+rVV10's value."}], "states": [{"state": "the path's start", "is": "a minimum", "lengths_Å": {"H98–O66": 2.96, "P96–Si71": 2.36, "P96–H98": 1.4, "O66–Si71": 1.76}, "bonded_neighbours_Å": {"O66": "Si57 1.64, Si71 1.76", "Si71": "O65 1.68, O78 1.72, O90 1.72, O66 1.76, P96 2.36", "P96": "H98 1.40, H99 1.40, H97 1.41, Si71 2.36", "H98": "P96 1.40"}, "bader_charges_e": {"O66": -1.65, "Si71": 3.26, "P96": 1.57, "H98": -0.49, "sum over the atoms from the gas": 0.1}, "gap_eV": {"r²SCAN+rVV10": 5.42, "HSE06-D3(BJ)": 6.39}, "dipole_e_Å": 0.32}, {"state": "the saddle", "is": "a saddle", "energy_eV": 0.33, "lengths_Å": {"H98–O66": 1.61, "P96–Si71": 2.25, "P96–H98": 1.45, "O66–Si71": 2.79}, "angles_deg": {"P96–H98–O66": 112, "Si71–O66–H98": 78, "H98–P96–Si71": 102, "O66–Si71–P96": 59}, "imaginary_wavenumber_per_cm": 866, "bonded_neighbours_Å": {"O66": "Si57 1.58", "Si71": "O65 1.62, O78 1.63, O90 1.66, P96 2.25", "P96": "H99 1.40, H97 1.41, H98 1.45, Si71 2.25", "H98": "P96 1.45"}, "bader_charges_e": {"O66": -1.53, "Si71": 3.2, "P96": 0.98, "H98": 0.06, "sum over the atoms from the gas": 0.06}, "gap_eV": {"r²SCAN+rVV10": 4.9, "HSE06-D3(BJ)": 5.74}, "dipole_e_Å": 0.26}, {"state": "the path's end", "is": "a minimum", "energy_eV": -1.18, "lengths_Å": {"H98–O66": 0.96, "P96–Si71": 2.23, "P96–H98": 3.03, "O66–Si71": 3.1}, "bonded_neighbours_Å": {"O66": "H98 0.96, Si57 1.63", "Si71": "O78 1.63, O65 1.65, O90 1.68, P96 2.23", "P96": "H99 1.42, H97 1.42, Si71 2.23", "H98": "O66 0.96"}, "bader_charges_e": {"O66": -1.46, "Si71": 3.1, "P96": 0.41, "H98": 0.62, "sum over the atoms from the gas": 0.06}, "gap_eV": {"r²SCAN+rVV10": 5.05, "HSE06-D3(BJ)": 5.76}, "dipole_e_Å": -0.21}], "vibrations_at_its_top": {"method": "r²SCAN+rVV10, harmonic, with imaginary wavenumbers written as negative", "moving_atoms": "H3OPSi", "zero_point_energy_less_the_reactants_eV": 0.04, "wavenumbers_per_cm": [2509, 2422, 2121, 1097, 968, 846, 743, 700, 591, 555, 533, 375, 308, 272, 242, 135, 80, -862]}, "positions_Å": {"the path's end": "Si57 11.71 10.36 12.69; O65 10.01 13.22 13.45; O66 10.75 10.43 14.01; Si71 9.00 12.89 14.72; O78 8.39 14.38 14.99; O90 7.64 11.92 14.59; P96 10.16 12.11 16.45; H97 9.47 12.98 17.34; H98 10.89 9.76 14.69; H99 11.21 13.04 16.24"}}, {"sort": "scission of its P–H bond", "equation": "PH₃ → PH₂* + H*, opening one of the face's Si–O bonds", "reacting_bonds": {"where_the_path's_search_began": "with the molecule's P brought to an O atom bonded to two Si, and its H to a Si atom bonded to four O, across the bond between those", "bonds_to_form": ["P96–O66", "H97–Si71"], "bonds_to_break": ["P96–H97", "O66–Si71"]}, "outcome": "Two saddles were found on the path. The product has a lower form, which a learned potential found and DFT relaxed, and the way to it wasn't calculated. The reaction energy is that form's.", "values": [{"quantity": "barrier, from the bound molecule to the highest saddle", "eV": {"r²SCAN+rVV10": 0.93, "HSE06-D3(BJ)": 0.84, "optB88-vdW": 1.03, "rev-vdW-DF2": 1.01, "ωB97M-V": 1.06}, "agreement": "The slab's 5 methods with dispersion span 0.22 eV, or 24% of r²SCAN+rVV10's value."}, {"quantity": "energy of the highest saddle, from the reactants apart", "eV": {"r²SCAN+rVV10": 0.27, "HSE06-D3(BJ)": 0.12, "optB88-vdW": 0.35, "rev-vdW-DF2": 0.4, "ωB97M-V": 0.5}, "agreement": "The slab's 5 methods with dispersion agree on the sign, and span 0.38 eV, or 141% of r²SCAN+rVV10's value."}, {"quantity": "reaction energy with all the products on the surface, from the reactants apart", "eV": {"r²SCAN+rVV10": -0.67, "HSE06-D3(BJ)": -0.76, "optB88-vdW": -0.78, "rev-vdW-DF2": -0.61, "ωB97M-V": -0.77}, "agreement": "The slab's 5 methods with dispersion agree on the sign, and span 0.17 eV, or 25% of r²SCAN+rVV10's value."}], "states": [{"state": "saddle 2", "is": "a saddle", "energy_eV": 0.27, "lengths_Å": {"P96–O66": 1.68, "H97–Si71": 2.03, "P96–H97": 1.67, "O66–Si71": 3.25}, "angles_deg": {"H97–P96–O66": 179, "Si71–O66–P96": 36, "P96–H97–Si71": 70, "O66–Si71–H97": 75}, "imaginary_wavenumber_per_cm": 433, "bonded_neighbours_Å": {"O66": "Si57 1.62, P96 1.68", "Si71": "O78 1.64, O65 1.67, O90 1.67, P96 2.13", "P96": "H98 1.39, H99 1.40, H97 1.67, O66 1.68, Si71 2.13", "H97": "P96 1.67"}, "bader_charges_e": {"O66": -1.64, "Si71": 3.2, "P96": 1.62, "H97": -0.47, "sum over the atoms from the gas": 0.14}, "gap_eV": {"r²SCAN+rVV10": 4.31, "HSE06-D3(BJ)": 5.0}, "dipole_e_Å": -0.24}, {"state": "the settled product", "bonded_neighbours_Å": {"O66": "Si57 1.63, P96 1.68", "Si71": "H97 1.46, O78 1.63, O65 1.64, O90 1.67", "P96": "H98 1.42, H99 1.42, O66 1.68", "H97": "Si71 1.46"}, "bader_charges_e": {"O66": -1.62, "Si71": 3.22, "P96": 1.85, "H97": -0.69}, "gap_eV": {"r²SCAN+rVV10": 4.5, "HSE06-D3(BJ)": 5.27}, "dipole_e_Å": -0.35}]}, {"sort": "exchange of its H with the face's O–H", "equation": "O–H* + PH₃ → O–PH₂* + H₂", "reacting_bonds": {"where_the_path's_search_began": "at an OH bonded to one Si, with that group's own hydrogen", "bonds_to_form": ["H92–H97", "P96–O91"], "bonds_to_break": ["O91–H92", "P96–H97"]}, "outcome": "One saddle was found on the path.", "doubts": ["Some of these results are doubtful; see the notes after them."], "values": [{"quantity": "barrier, from the bound molecule to the highest saddle", "eV": {"r²SCAN+rVV10": 3.25, "HSE06-D3(BJ)": 3.34, "optB88-vdW": 3.09, "rev-vdW-DF2": 3.06, "ωB97M-V": 3.31}, "agreement": "The slab's 5 methods with dispersion span 0.28 eV, or 9% of r²SCAN+rVV10's value."}, {"quantity": "energy of the highest saddle, from the reactants apart", "eV": {"r²SCAN+rVV10": 2.59, "HSE06-D3(BJ)": 2.62, "optB88-vdW": 2.42, "rev-vdW-DF2": 2.45, "ωB97M-V": 2.76}, "agreement": "The slab's 5 methods with dispersion agree on the sign, and span 0.34 eV, or 13% of r²SCAN+rVV10's value."}, {"quantity": "reaction energy with all the products on the surface, from the reactants apart", "eV": {"r²SCAN+rVV10": 0.14, "HSE06-D3(BJ)": 0.14, "optB88-vdW": -0.02, "rev-vdW-DF2": 0.09, "ωB97M-V": 0.08}, "agreement": "The slab's 5 methods with dispersion lie on both sides of zero, and span 0.16 eV, or 114% of r²SCAN+rVV10's value."}, {"quantity": "reaction energy with the by-product in the gas, from the reactants apart", "eV": {"r²SCAN+rVV10": 0.16, "HSE06-D3(BJ)": 0.17, "optB88-vdW": 0.02, "rev-vdW-DF2": 0.12, "ωB97M-V": 0.11}, "agreement": "The slab's 5 methods with dispersion agree on the sign, and span 0.15 eV, or 94% of r²SCAN+rVV10's value."}, {"quantity": "desorption energy of the by-product, which includes the surface's relaxation afterwards, with no barrier searched for", "eV": {"r²SCAN+rVV10": 0.02, "HSE06-D3(BJ)": 0.04, "optB88-vdW": 0.04, "rev-vdW-DF2": 0.03, "ωB97M-V": 0.03}, "agreement": "The slab's 5 methods with dispersion agree on the sign, and span 0.02 eV."}], "states": [{"state": "the saddle", "is": "a saddle", "energy_eV": 2.59, "lengths_Å": {"H92–H97": 1.01, "P96–O91": 2.04, "O91–H92": 1.2, "P96–H97": 1.76}, "angles_deg": {"O91–H92–H97": 140, "P96–H97–H92": 85, "H92–O91–P96": 69, "H97–P96–O91": 66}, "imaginary_wavenumber_per_cm": 1491, "bonded_neighbours_Å": {"O91": "H92 1.20, Si72 1.63, P96 2.04", "H92": "O91 1.20", "P96": "H99 1.42, H98 1.44, H97 1.76, O91 2.04", "H97": "P96 1.76"}, "bader_charges_e": {"O91": -1.43, "H92": 0.45, "P96": 1.56, "H97": -0.35}, "gap_eV": {"r²SCAN+rVV10": 4.01, "HSE06-D3(BJ)": 4.83}, "dipole_e_Å": -0.49, "other_bonds_since_the_reactants": "O50–Si71 formed"}, {"state": "the path's end", "is": "a minimum", "energy_eV": 0.14, "lengths_Å": {"H92–H97": 0.74, "P96–O91": 1.66, "O91–H92": 2.79, "P96–H97": 3.41}, "bonded_neighbours_Å": {"O91": "Si72 1.62, P96 1.66", "H92": "H97 0.74", "P96": "H99 1.43, H98 1.43, O91 1.66", "H97": "H92 0.74"}, "bader_charges_e": {"O91": -1.62, "H92": 0.01, "P96": 1.85, "H97": -0.01}, "gap_eV": {"r²SCAN+rVV10": 4.49, "HSE06-D3(BJ)": 5.27}, "dipole_e_Å": -0.51, "other_bonds_since_the_reactants": "O50–Si71 formed"}, {"state": "the surface after the step", "is": "a minimum", "lengths_Å": {"P96–O91": 1.66}, "bonded_neighbours_Å": {"O91": "Si72 1.62, P96 1.66", "P96": "H98 1.43, H99 1.43, O91 1.66"}, "bader_charges_e": {"O91": -1.62, "P96": 1.84}, "gap_eV": {"r²SCAN+rVV10": 4.49, "HSE06-D3(BJ)": 5.27}, "band_edges_from_the_vacuum_eV": {"r²SCAN+rVV10": {"highest_filled": -6.63, "lowest_empty": -2.14}, "HSE06-D3(BJ)": {"highest_filled": -7.2, "lowest_empty": -1.93}}, "dipole_e_Å": -0.52, "other_bonds_since_the_reactants": "O50–Si71 formed"}], "notes_on_the_results": {"doubts": ["By the saddle, O50–Si71 formed too. The energies include that."]}}], "rates": {"about": "Rates are by transition-state theory, from each named method's energies on r²SCAN+rVV10's structures, with a value for each temperature. The spread is the range of the methods' logarithms. rev-vdW-DF2 and optB88-vdW are close kin, so their agreement shows little. Gases are ideal, with their translation, rigid rotation, symmetry number and spin. Calculated vibrations are r²SCAN+rVV10's harmonic ones, of the whole molecule and of the surface's light atoms that it engages. A small imaginary one counts as real, and any under 50 cm⁻¹ is raised to that. Estimated vibrations come from a rule of ours, which turns a gas's rigid motions into soft vibrations and is fitted to calculated ones, so their prefactors are only typical ones. On 919 calculated states, most of them outside that fit, it misses the free energy's thermal part by 12% on average (about 13-fold in a rate at 280 °C), and by far more with bulky ligands, so it's shifted to match a like calculated state where there is one. Every site is taken to cover 0.2 nm², to match the calculated one, to ignore its neighbours and to trap each molecule that strikes it while it's empty. Desorption follows from that by detailed balance. “At once” marks a constant over kT/h, about 10¹³ s⁻¹, where this theory fails and no spread is given. A reaction's rate is how fast an unreacted site is converted for good, if that were its only reaction. A product can fall back until its by-product leaves, or until a further step uses it up, which is assumed to take a second. Only the time that a site spends unreacted is counted, so a rate can exceed that step's. The rate includes the wait for a molecule, so it can't exceed the collisions, and methods that all reach that limit may still differ on the barrier. Tunnelling, other conformers and a weakly bound molecule's free gliding are left out, so the spread isn't the whole error. These are single steps on an ideal face, and not rates of growth.", "celsius": [150, 250, 350, 450], "gas_pressure_Pa": 10, "log10_collisions_with_a_site_per_second": [4.6, 4.6, 4.6, 4.5], "the_whole_molecule": {"vibrations": "calculated", "entropy_of_adsorption_J_per_mol_K_at_250_C_and_1_bar": -138, "desorption": {"log10_prefactor_per_second_at_250_C": 15.6, "arrhenius_activation_energy_eV_at_250_C": {"r²SCAN+rVV10": 0.52, "rev-vdW-DF2": 0.48, "optB88-vdW": 0.54, "HSE06-D3(BJ)": 0.58, "ωB97M-V": 0.42}, "log10_rate_constant_per_second": {"rev-vdW-DF2": [9.9, 11.0, 11.7, 12.2], "optB88-vdW": [9.1, 10.3, 11.2, 11.7], "HSE06-D3(BJ)": [8.6, 9.9, 10.8, 11.5], "ωB97M-V": [10.5, 11.5, 12.2, 12.6]}}, "log10_share_of_sites_taken_if_it_did_not_react": {"r²SCAN+rVV10": [-4.7, -6.0, -6.8, -7.4], "rev-vdW-DF2": [-5.2, -6.4, -7.1, -7.7], "optB88-vdW": [-4.4, -5.7, -6.6, -7.2], "HSE06-D3(BJ)": [-4.0, -5.4, -6.3, -6.9], "ωB97M-V": [-5.9, -6.9, -7.6, -8.1], "spread": [1.9, 1.5, 1.3, 1.2]}}, "reactions": [{"equation": "PH₃ → PH₂* + H*, with the H going to the face's O, opening one of the face's Si–O bonds", "note": "By r²SCAN+rVV10 at 350 °C its product mostly falls back, so its rate rests on the assumed further step, and would be higher if that is quicker.", "vibrations": "calculated", "over_its_transition_state_from_the_bound_molecule": {"log10_prefactor_per_second_at_250_C": 12.3, "arrhenius_activation_energy_eV_at_250_C": {"r²SCAN+rVV10": 0.94, "rev-vdW-DF2": 0.89, "optB88-vdW": 0.89, "HSE06-D3(BJ)": 0.96, "ωB97M-V": 1.09}, "log10_rate_constant_per_second": {"r²SCAN+rVV10": [1.1, 3.2, 4.7, 5.7], "rev-vdW-DF2": [1.7, 3.7, 5.1, 6.1], "optB88-vdW": [1.7, 3.7, 5.1, 6.1], "HSE06-D3(BJ)": [0.9, 3.1, 4.6, 5.6], "ωB97M-V": [-0.6, 1.8, 3.5, 4.7], "spread": [2.3, 1.9, 1.6, 1.4]}}, "log10_reverse_rate_constant_per_second": {"r²SCAN+rVV10": [-4.8, -1.5, 0.7, 2.3], "rev-vdW-DF2": [-3.7, -0.7, 1.4, 2.9], "optB88-vdW": [-3.7, -0.7, 1.4, 2.9], "HSE06-D3(BJ)": [-5.8, -2.4, 0.0, 1.7], "ωB97M-V": [-7.2, -3.5, -1.0, 0.8], "spread": [3.5, 2.8, 2.4, 2.1]}, "log10_rate_of_first_reaching_its_product_per_site_per_second": {"r²SCAN+rVV10": [-3.6, -2.7, -2.1, -1.6], "rev-vdW-DF2": [-3.5, -2.6, -2.0, -1.5], "optB88-vdW": [-2.7, -2.0, -1.5, -1.1], "HSE06-D3(BJ)": [-3.1, -2.3, -1.7, -1.3], "ωB97M-V": [-6.5, -5.1, -4.1, -3.3], "spread": [3.8, 3.1, 2.6, 2.2]}, "log10_rate_per_site_per_second_if_it_were_the_only_reaction": {"r²SCAN+rVV10": [-3.6, -2.7, -2.8, -3.9], "rev-vdW-DF2": [-3.5, -2.7, -3.4, -4.4], "optB88-vdW": [-2.7, -2.1, -2.9, -4.0], "HSE06-D3(BJ)": [-3.1, -2.3, -2.0, -3.0], "ωB97M-V": [-6.5, -5.1, -4.1, -4.2], "spread": [3.8, 3.0, 2.1, 1.4]}}, {"equation": "PH₃ → PH₂* + H*, opening one of the face's Si–O bonds", "note": "By r²SCAN+rVV10 at 150 °C its product mostly falls back, so its rate rests on the assumed further step, and would be higher if that is quicker.", "vibrations": "calculated and estimated", "over_its_transition_state_from_the_bound_molecule": {"log10_prefactor_per_second_at_250_C": 11.4, "log10_rate_constant_per_second": {"r²SCAN+rVV10": [0.7, 2.7, 4.1, 5.1], "rev-vdW-DF2": [-0.4, 1.9, 3.4, 4.5], "optB88-vdW": [-0.6, 1.7, 3.3, 4.4], "HSE06-D3(BJ)": [1.7, 3.6, 4.8, 5.7], "ωB97M-V": [-0.9, 1.4, 3.0, 4.2], "spread": [2.6, 2.2, 1.8, 1.5]}}, "log10_rate_per_site_per_second_if_it_were_the_only_reaction": {"r²SCAN+rVV10": [-4.9, -6.0, -6.8, -7.4], "rev-vdW-DF2": [-5.9, -6.6, -7.3, -7.8], "optB88-vdW": [-5.0, -5.1, -6.0, -6.7], "HSE06-D3(BJ)": [-3.8, -5.2, -6.1, -6.8], "ωB97M-V": [-6.8, -5.7, -6.1, -6.8], "spread": [3.0, 1.5, 1.3, 1.1]}}, {"equation": "O–H* + PH₃ → O–PH₂* + H₂", "vibrations": "calculated and estimated", "over_its_transition_state_from_the_bound_molecule": {"log10_prefactor_per_second_at_250_C": 11.4, "log10_rate_constant_per_second": {"r²SCAN+rVV10": [-26.3, -19.1, -14.2, -10.7], "rev-vdW-DF2": [-24.2, -17.4, -12.8, -9.4], "optB88-vdW": [-24.5, -17.6, -13.0, -9.6], "HSE06-D3(BJ)": [-27.4, -20.0, -15.0], "ωB97M-V": [-27.1, -19.8, -14.8, -11.2]}}, "log10_rate_per_site_per_second_if_it_were_the_only_reaction": {"r²SCAN+rVV10": [-31.0, -25.1, -21.0, -18.1], "rev-vdW-DF2": [-29.4, -23.7, -19.9, -17.1], "optB88-vdW": [-28.9, -23.4, -19.6, -16.8], "HSE06-D3(BJ)": [-31.4, -25.3, -21.2, -18.3], "ωB97M-V": [-33.0, -26.7, -22.4, -19.2], "spread": [4.1, 3.3, 2.8, 2.4]}}]}, "run_times": ["placing of the adsorbate's starts, by geometry alone: 2 s on 4 vCPUs (AMD EPYC).", "relaxations with a learned potential, and not DFT, 2 runs (99 atoms): 1 to 31 s each on one shared H100.", "anneals by molecular dynamics, and relaxations with a learned potential, and not DFT, 4 runs (97 to 99 atoms): 14 to 60 s each on one shared H100.", "search for poses with the learned potential PET-MAD-S 1.6.0 and D3 (99 atoms): 1,245 s on 16 vCPUs (AMD EPYC).", "r²SCAN+rVV10 relaxation, with the learned potential PET-MAD choosing the steps, 15 runs (95 to 99 atoms): 35 to 324 s each on 16 vCPUs (AMD EPYC, Intel Xeon).", "r²SCAN+rVV10 single point, with a search for lower electronic states, 21 runs (95 to 99 atoms): 42 to 219 s each on 16 vCPUs (AMD EPYC, Intel Xeon).", "r²SCAN+rVV10 relaxation of a molecule in the DFT code, with the learned potential PET-MAD choosing the steps, 2 runs (2 to 4 atoms): 18 to 21 s each on 8 vCPUs (AMD EPYC).", "r²SCAN+rVV10 single point of a molecule in the DFT code, with a search for lower electronic states, 2 runs (2 to 4 atoms): 21 to 22 s each on 8 vCPUs (AMD EPYC).", "search for the step's paths with the learned potential PET-MAD and D3(BJ), 3 runs (99 atoms): 2,193 to 3,203 s each on 16 vCPUs (AMD EPYC, Intel Xeon).", "first guesses at the step's saddles with the learned potential PET-MAD and D3(BJ), 3 runs (99 atoms): 233 to 399 s each on 16 vCPUs (AMD EPYC, Intel Xeon).", "searches for saddles and their ends with a learned potential, and not DFT, 9 runs (99 atoms): 17 to 206 s each on one shared H100.", "turning groups about their bonds, with no energies, 3 runs: 3 s each on 4 vCPUs (AMD EPYC).", "checks of the proposed structures with the learned potential PET-MAD and D3(BJ), 3 runs (99 atoms): 195 to 791 s each on 8 vCPUs (AMD EPYC).", "r²SCAN+rVV10 search for saddles and their ends in the DFT code, with the learned potential PET-MAD choosing the steps, 3 runs (99 atoms): 425 to 1,544 s each on 32 vCPUs (AMD EPYC, Intel Xeon).", "rev-vdW-DF2 single point, with a search for lower electronic states, 3 runs (95 to 99 atoms): 27 to 94 s each on 16 vCPUs (AMD EPYC, Intel Xeon).", "optB88-vdW single point, with a search for lower electronic states, 3 runs (95 to 99 atoms): 40 to 47 s each on 16 vCPUs (AMD EPYC, Intel Xeon).", "HSE06-D3(BJ) single point, with a search for lower electronic states, 3 runs (95 to 99 atoms): 128 to 733 s each on 16 vCPUs (AMD EPYC, Intel Xeon).", "ωB97M-V single point, with a search for lower electronic states, 3 runs (95 to 99 atoms): 411 to 1,075 s each on 16 vCPUs (AMD EPYC, Intel Xeon).", "rev-vdW-DF2 single point of a molecule in the DFT code, with a search for lower electronic states, 2 runs (2 to 4 atoms): 39 to 41 s each on 8 vCPUs (Intel Xeon).", "optB88-vdW single point of a molecule in the DFT code, with a search for lower electronic states, 2 runs (2 to 4 atoms): 36 to 39 s each on 8 vCPUs (Intel Xeon).", "HSE06-D3(BJ) single point of a molecule in the DFT code, with a search for lower electronic states, 2 runs (2 to 4 atoms): 36 to 38 s each on 8 vCPUs (Intel Xeon).", "ωB97M-V single point of a molecule in the DFT code, with a search for lower electronic states, 2 runs (2 to 4 atoms): 79 to 146 s each on 8 vCPUs (Intel Xeon).", "rev-vdW-DF2 single points on 4 structures in the DFT code, with a search for lower electronic states, 2 runs (99 atoms): 143 to 309 s each on 16 vCPUs (AMD EPYC, Intel Xeon).", "optB88-vdW single points on 4 structures in the DFT code, with a search for lower electronic states, 2 runs (99 atoms): 110 to 394 s each on 16 vCPUs (AMD EPYC, Intel Xeon).", "HSE06-D3(BJ) single points on 4 structures in the DFT code, with a search for lower electronic states, 2 runs (99 atoms): 578 to 1,928 s each on 16 vCPUs (AMD EPYC, Intel Xeon).", "ωB97M-V single points on 4 structures in the DFT code, with a search for lower electronic states, 2 runs (99 atoms): 1,454 to 1,468 s each on 16 vCPUs (AMD EPYC).", "rev-vdW-DF2 single points on 3 structures in the DFT code, with a search for lower electronic states (99 atoms): 146 s on 16 vCPUs (AMD EPYC).", "optB88-vdW single points on 3 structures in the DFT code, with a search for lower electronic states (99 atoms): 362 s on 16 vCPUs (Intel Xeon).", "HSE06-D3(BJ) single points on 3 structures in the DFT code, with a search for lower electronic states (99 atoms): 442 s on 16 vCPUs (AMD EPYC).", "ωB97M-V single points on 3 structures in the DFT code, with a search for lower electronic states (99 atoms): 2,422 s on 16 vCPUs (Intel Xeon).", "r²SCAN+rVV10 force constants by finite differences in the DFT code, 7 runs (95 to 99 atoms): 117 to 1,059 s each on 16 vCPUs (AMD EPYC, Intel Xeon).", "r²SCAN+rVV10 force constants by finite differences in the DFT code (4 atoms): 207 s on 8 vCPUs (Intel Xeon).", "r²SCAN+rVV10 search for saddles and their ends in the DFT code, with the learned potential PET-MAD choosing the steps (99 atoms): 333 s on 16 vCPUs (AMD EPYC)."]}